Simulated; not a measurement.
{"formula": "C48H26S2", "space_group": "C2", "property": "Bader charges", "method": {"name": "r²SCAN+rVV10, with Bader's analysis of the density", "program": "our DFT code", "known_error": "In our tests on over 100 crystals, our DFT code's and VASP's mean charges of an element differed by 0.01 e in the median, and by about 0.3 e at most, in perchlorates, where our DFT code's match a calculation with all the electrons."}, "notes": ["Sites are numbered by element in the order of the structure's list, and are given only where an element's atoms differ by 0.05 e or more.", "A Bader charge is not an oxidation state: in a salt it's usually smaller, and in an alloy it also counts how the atoms share the space.", "Our own script averages the atoms' charges, and gives any maximum of the density on a bond between two like atoms of a non-metal or metalloid to those atoms.", "The remaining notes are on the crystal's structure and ground state.", "In a crystal of molecules, the gap in r²SCAN+rVV10 was typically 35 to 45% narrower than by G₀W₀ in our tests."], "structure": {"cell": {"a": 12.089, "b": 12.427, "c": 11.379, "beta": 101.65}, "sites": [["C", "4c", 0.0017, 0, 0.2299], ["C", "4c", 0.0096, 0.3091, 0.3486], ["C", "4c", 0.0186, 0.9492, 0.3405], ["C", "4c", 0.039, 0.2528, 0.4571], ["C", "4c", 0.0396, 0.7108, 0.8586], ["C", "4c", 0.0573, 0.6002, 0.8633], ["C", "4c", 0.0852, 0.3131, 0.2676], ["C", "4c", 0.0969, 0.0447, 0.8375], ["C", "4c", 0.0961, 0.361, 0.6791], ["C", "4c", 0.1127, 0.7779, 0.9362], ["C", "4c", 0.1285, 0.9097, 0.3778], ["C", "4c", 0.145, 0.199, 0.4844], ["C", "4c", 0.1475, 0.5566, 0.9441], ["C", "4c", 0.1437, 0.5947, 0.463], ["C", "4c", 0.1789, 0.1393, 0.5913], ["C", "4c", 0.1739, 0.6518, 0.5681], ["C", "4c", 0.1816, 0.081, 0.901], ["C", "4c", 0.1877, 0.2629, 0.2943], ["C", "4c", 0.1914, 0.397, 0.6946], ["C", "4c", 0.197, 0.9293, 0.2957], ["C", "4c", 0.2034, 0.7354, 0.0169], ["C", "4c", 0.2206, 0.2047, 0.4027], ["C", "4c", 0.2184, 0.5884, 0.383], ["C", "4c", 0.2224, 0.624, 0.0213], ["H", "4c", 0.0009, 0.5474, 0.803], ["H", "4c", 0.0313, 0.7446, 0.2043], ["H", "4c", 0.0481, 0.9418, 0.6094], ["H", "4c", 0.0594, 0.3565, 0.1839], ["H", "4c", 0.0635, 0.5527, 0.4421], ["H", "4c", 0.0988, 0.8639, 0.9345], ["H", "4c", 0.1228, 0.135, 0.654], ["H", "4c", 0.1179, 0.6562, 0.6315], ["H", "4c", 0.1593, 0.8667, 0.4607], ["H", "4c", 0.1618, 0.4704, 0.9475], ["H", "4c", 0.1954, 0.5425, 0.3005], ["H", "4c", 0.2448, 0.266, 0.232], ["H", "4c", 0.2397, 0.2871, 0.9219], ["S", "4c", 0.1238, 0.9985, 0.1723]], "relaxed_in": "r²SCAN+rVV10", "starting_structure": "a measured one from the Crystallography Open Database"}, "values": {"mean_charges_e": {"C": -0.05, "H": 0.06, "S": 0.29}, "charges_of_unlike_sites_e": {"C1": -0.11, "C2": 0.09, "C3": 0.01, "C4": 0.01, "C5": -0.03, "C6": -0.03, "C7": -0.03, "C8": -0.17, "C9": -0.17, "C10": -0.03, "C11": 0.02, "C12": 0.0, "C13": -0.03, "C14": -0.04, "C15": -0.04, "C16": -0.04, "C17": -0.19, "C18": -0.03, "C19": -0.18, "C20": -0.11, "C21": -0.03, "C22": -0.02, "C23": -0.04, "C24": 0.09}, "mean_basin_volumes_Å3": {"C": 11.5, "H": 6.9, "S": 24.8}}, "ground_state": {"method": "r²SCAN+rVV10", "program": "our DFT code", "energy_above_hull_meV_per_atom": 275, "magnetic_order": "none"}, "notes_on_the_results": {"notes": ["The basins leave out 7% of the cell, where the density is under 0.001 electrons per bohr³."]}, "run_times": {"this_property": ["Our DFT code, r²SCAN+rVV10 single point with Bader charges (76 atoms, 50 k-points): 52 s on 16 vCPUs (AMD EPYC)."]}}